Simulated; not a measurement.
{"formula": "Y2MgAu4Al3", "space_group": "P-4m2", "property": "relaxed structure and formation energy", "method": {"name": "r²SCAN", "program": "our DFT code", "known_error": "On alloys and other crystals with few anions or none in our tests, it missed measured formation enthalpies by 0.05 eV per atom and volumes by 1.5% on average. Its competing phases and elements may have used any of our builds. Put on one zero, their energies agreed within 0.13 meV per atom in nine of ten, but about one magnetic run in fifty ended in another state."}, "notes": ["A learned potential took the relaxation's first steps, and DFT finished it. No distortion of lower symmetry was looked for, except any that an order of spins or orbitals brings, so the crystal may be unstable against one.", "The values with spin–orbit coupling rest on a further run, with no atom moved. All the others leave it out. In our tests on six compounds, our DFT code and VASP differed by 0.01 eV per atom on average in the coupling's effect on the formation energy.", "The hull is built from a list of measured and predicted phases of these elements, in the same method. Most of those were relaxed by a learned potential and then loosely by DFT, which in a few left the potential's cell as it was.", "In our tests the cohesive energies of 22 transition metals missed by 0.4 eV per atom on average, and a compound carries its elements' errors in proportion.", "The states at the Fermi level are averaged over about 0.1 eV.", "A label such as Au1 counts that element's sites, in the structure's order.", "The formation energy is relative to hcp Y (ferromagnetic in r²SCAN, unlike the real metal; the moments lower that metal by about 40 meV per Y atom), hcp Mg, fcc Au and fcc Al.", "Our list of phases has no other structure of this formula, so none was compared."], "structure": {"cell": {"a": 4.355, "c": 10.536}, "sites": [["Y", "2g", 0, 0.5, 0.2568], ["Mg", "1a", 0, 0, 0], ["Au", "1c", 0.5, 0.5, 0.5], ["Au", "1d", 0, 0, 0.5], ["Au", "2g", 0, 0.5, 0.8607], ["Al", "1b", 0.5, 0.5, 0], ["Al", "2g", 0, 0.5, 0.6289]], "relaxed_in": "r²SCAN", "before_relaxation": {"source": "a calculated one from the Alexandria database", "space_group": "P-4m2", "cell": {"a": 4.362, "c": 10.726}, "sites": [["Y", "2g", 0, 0.5, 0.2591], ["Mg", "1a", 0, 0, 0], ["Au", "1c", 0.5, 0.5, 0.5], ["Au", "1d", 0, 0, 0.5], ["Au", "2g", 0, 0.5, 0.859], ["Al", "1b", 0.5, 0.5, 0], ["Al", "2g", 0, 0.5, 0.6291]]}}, "values": {"formation_energy_eV_per_atom": -0.736, "energy_above_hull_meV_per_atom": 44, "cohesive_energy_eV_per_atom": 4.18, "band_gap_eV": 0.0, "states_at_fermi_level_per_eV_per_atom": 0.49, "unenhanced_sommerfeld_coefficient_mJ_per_K2_per_mol_of_atoms": 1.15, "density_g_per_cm3": 8.9, "volume_Å3_per_atom": 19.98, "magnetic_order": "none", "formation_energy_with_spin_orbit_eV_per_atom": -0.769, "band_gap_with_spin_orbit_eV": 0.0, "states_at_fermi_level_with_spin_orbit_per_eV_per_atom": 0.49, "dimensions_of_bonding": 3, "is_polar": false, "nearest_neighbours_Å": {"Au–Al": 2.44, "Mg–Au": 2.63, "Y–Al": 3.31}, "neighbours": {"Y": "6 Al (4 at 3.31 and 2 at 3.47 Å), 8 Au (4 at 3.32 and 4 at 3.36 Å) and 2 Mg at 3.47 Å", "Mg": "4 Au at 2.63 Å, 4 Al at 3.08 Å and 4 Y at 3.47 Å [distorted cuboctahedron]", "Au1 and Au2": "4 Al at 2.57 Å, 4 Au at 3.08 Å and 4 Y at 3.36 Å [distorted cuboctahedron]", "Au3": "3 Al (1 at 2.44 and 2 at 2.63 Å), 2 Mg at 2.63 Å and 4 Y at 3.32 Å", "Al1": "4 Au at 2.63 Å, 4 Mg at 3.08 Å and 4 Y at 3.47 Å [distorted cuboctahedron]", "Al2": "5 Au (1 at 2.44 and 4 at 2.57 Å) and 4 Y at 3.31 Å"}, "lowest_mixture_of_other_formulas": [{"formula": "YAu2Al2", "space_group": "P4/nmm", "share_of_atoms": 0.5, "formation_energy_eV_per_atom": -0.786, "structure_is_by_analogy": true}, {"formula": "YAuAl", "space_group": "Pnma", "share_of_atoms": 0.3, "formation_energy_eV_per_atom": -0.885, "structure_is_from": "the Materials Project"}, {"formula": "MgAu", "space_group": "Pm-3m", "share_of_atoms": 0.2, "formation_energy_eV_per_atom": -0.61, "structure_is_from": "the Materials Project"}], "energy_above_that_mixture_meV_per_atom": 44}, "notes_on_the_results": {"notes": ["No lower state came from starting with parallel or opposed spins."]}, "run_times": {"relaxation_and_ground_state": ["The learned potential PET-MAD, first guess at the structure, which DFT may not use (10 atoms): 13 s on 4 vCPUs (AMD EPYC).", "Our DFT code, r²SCAN single point, 8 runs (10 atoms): from 11 s (196 k-points, light settings) to 33 s (192 k-points, spin-polarised, light settings) on 4 vCPUs (AMD EPYC), summing to 2.6 min.", "Our DFT code, r²SCAN single point, 4 runs (20 atoms, spin-polarised, light settings): from 15 s (98 k-points) to 27 s (96 k-points) on 16 vCPUs (AMD EPYC), summing to 78 s.", "Our DFT code, r²SCAN relaxation (10 atoms, 196 k-points, 5 steps): 9 s on 16 vCPUs (AMD EPYC).", "Our DFT code, r²SCAN single point with band energies (10 atoms, 256 k-points, bands at 115 k-points): 11 s on 16 vCPUs (AMD EPYC).", "Our DFT code, r²SCAN single point with density of states (10 atoms, 147 k-points, 1,176-point k-mesh for the density of states): 13 s on 16 vCPUs (AMD EPYC).", "Our DFT code, r²SCAN+SOC single point with density of states (10 atoms, 147 k-points, 1,176-point k-mesh for the density of states): 27 s on 16 vCPUs (AMD EPYC).", "Together these used 48 vCPU-minutes."]}}